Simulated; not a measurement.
{"property": "XPS core-level shifts at a defect", "host": "crystalline InGaZnO₄, with Ga and Zn ordered in rows", "formula": "InGaZnO4", "space_group": "P2/m", "defect": "Al on a site of Ga next to Mg on a site of Zn", "symbol": "Al_Ga–Mg_Zn(0)", "charge": 0, "series": ["Core-level shifts of Al in crystalline InGaZnO₄, with Ga and Zn ordered in rows", "Core-level shifts of Mg in crystalline InGaZnO₄, with Ga and Zn ordered in rows", "Core-level shifts of the host's atoms around a guest on a site of Ga next to Mg on a site of Zn in crystalline InGaZnO₄, with Ga and Zn ordered in rows"], "method": "Every value is calculated by DFT, and not measured, in the plane-wave PAW program VASP 6.6.1. The cell has 168 sites, on a lattice from r²SCAN in our DFT code, with one mean-value k-point, a cutoff of 410 eV, a finer grid for the density than usual and the PAW files Al_GW, Ga_d_GW, In_d, Mg_GW, O and Zn. The start is the lowest state of this charge in an earlier search of many sites, shapes and spins, in r²SCAN and HSE06. Its relaxation is in the meta-GGA r²SCAN, as a closed shell. That state's bonds, charges and core levels are used to choose at most three atoms, within 5.5 Å of the defect. On that structure, r²SCAN, the screened hybrid HSE06 and the GGA PBEsol give each one's binding energy as the difference of two total energies (ΔSCF), without and with a whole core hole. Its electron leaves the cell, the valence electrons relax, and the atoms and the other core electrons are held. The hole has no spin, and there is no spin–orbit coupling. Such an energy holds a constant of the PAW file, so only its shift is given, from a reference in the same supercell. Our own code aligns each cell with the perfect one by its far atoms' core levels, and takes out the potential of a charged defect's images, as Kumagai and Oba's point charges (Phys. Rev. B 89, 195205) in the crystal's calculated static permittivity. Bader charges are from critic2, with the smooth valence density summed in the whole density's basins, so they can differ from all-electron ones. The warm-ups start from neutral atoms' density, which in a charged cell draws a harmless warning from VASP's mixer (BRMIX).", "definitions": "A positive shift is to a higher binding energy. It's that between two peaks of one sample, with one Fermi level, in the limit of few defects. A defect that moves the Fermi level also moves all the peaks together, which isn't counted. A charged defect's own potential is counted, with no screening by free carriers or by a nearby defect of the other sign. The initial-state part is from the Kohn–Sham core level in the ground state, and the screening part is the rest, which is negative where the electrons screen the hole better than at the reference. The final state is the one that an SCF with a closed shell reached, and there are no satellites, widths or intensities. Few atoms lie beside a dilute defect, so a shift doesn't show that its peak could be seen. A small v is a vacancy.", "lab_check": "This method missed its lab check, whose mark was a mean miss of 25%. On 36 shifts of a host's atom with one or two known bonds changed, r²SCAN's mean miss was 0.63 eV, or 56% of the measured shifts' mean size (59% in HSE06 and 52% in PBEsol). Of the 34 that were measured at 0.3 eV or more, it gave 33 the right sign and 1 almost no shift, but it gave the smaller shift of Si–H in silicon the wrong sign. All are lines of O, C, Si, Ge or As, so no metal's line was checked, and none was measured at a lone defect in a bulk crystal. They are of the same bond at a surface, at an interface or in a film, where its strain, screening and charge differ. Our shift was too large in 13 of the 14 where our defect was charged (mostly O–H), and too small in 15 of the 22 where it was neutral. On 6 shifts between two forms of a guest, mostly in heavily doped or implanted samples, r²SCAN's mean miss was 2.55 eV (89%), with every sign right. Most of that miss is from two shifts in SiO₂ between forms of opposite charge, which it made about 2.5 times too large.", "known_error": "In our tests in r²SCAN, a cell about twice as large moved 35 shifts at 16 charged defects by a mean 0.02 eV (1.5% of their mean size) and at most 0.08, and 12 shifts at 6 neutral ones by a mean 0.04 eV (6%) and at most 0.15, at a deep defect in silicon. A cutoff of 600 eV with harder PAW files for the light elements moved 20 shifts by a mean 0.01 eV (0.7%). Like atoms' core levels in the perfect cells differ by up to 0.04 eV, and mostly by under 0.01, so a shift of under 0.1 eV means little. Searching 61 defects again, with three times the random moves, found a lower state at 7 of their 183 stable charges (4%).", "notes": ["In our tests on a few gas molecules, the frozen core of this PAW file for Al put two Al 2p shifts a mean 0.15 eV (12%) off all-electron ΔSCF's in PySCF.", "In our test on one pair of gas molecules, the frozen core of this PAW file for Mg made the Mg 2p shift 13% larger than all-electron ΔSCF's in PySCF."], "lines": [{"line": "Al 2p", "atom": "Al1", "which": "the defect's own Al", "neighbours_in_r²SCAN": "5 O at 1.80 to 2.08 Å", "Bader_charge_in_r²SCAN_e": 2.5, "against": "the line of Al_Ga(0) in the same crystal", "shift_eV": {"r²SCAN": -0.01, "HSE06": -0.02, "PBEsol": -0.01}, "agreement_between_methods": "The three methods agree that it's within 0.1 eV of zero. They span 0.01 eV.", "parts_in_r²SCAN_eV": {"initial_state": -0.03, "screening": 0.02}, "alignment_and_images_included_in_r²SCAN_eV": 0.01, "reference_sites_in_r²SCAN": [{"neighbours": "5 O at 1.80 to 2.08 Å", "Bader_charge_e": 2.5}]}, {"line": "Mg 2p", "atom": "Mg2", "which": "the defect's own Mg", "neighbours_in_r²SCAN": "5 O at 1.97 to 2.20 Å", "Bader_charge_in_r²SCAN_e": 1.67, "against": "the line of Mg_Zn(0) in the same crystal", "shift_eV": {"r²SCAN": 0.03, "HSE06": 0.02, "PBEsol": 0.03}, "agreement_between_methods": "The three methods agree that it's within 0.1 eV of zero. They span 0.01 eV.", "parts_in_r²SCAN_eV": {"initial_state": 0.02, "screening": 0.01}, "alignment_and_images_included_in_r²SCAN_eV": -0.01, "reference_sites_in_r²SCAN": [{"neighbours": "5 O at 1.97 to 2.21 Å", "Bader_charge_e": 1.67}]}, {"line": "O 1s", "atom": "O3", "which": "the O whose bonds the defect changes most, or one of several such, which is on or near a site of its own, 1.8 Å from the nearest part of the defect", "neighbours_in_r²SCAN": "1 Al at 1.80 Å, 1 Mg at 1.97 Å, 1 Zn at 1.98 Å and 1 Ga at 2.19 Å", "Bader_charge_in_r²SCAN_e": -1.52, "against": "the line of O on the same kind of site in the perfect crystal", "shift_eV": {"r²SCAN": -0.16, "HSE06": -0.19, "PBEsol": -0.2}, "shift_from_the_mean_line_of_all_its_sites_eV": {"r²SCAN": -0.09, "HSE06": -0.12, "PBEsol": -0.1}, "agreement_between_methods": "The three methods agree on the sign. They span 0.04 eV, or 22% of their mean size.", "parts_in_r²SCAN_eV": {"initial_state": -0.55, "screening": 0.39}, "alignment_and_images_included_in_r²SCAN_eV": 0.01, "reference_sites_in_r²SCAN": [{"is_this_atom's": true, "share": 0.25, "neighbours": "2 Ga at 1.88 to 2.15 Å and 2 Zn at 1.97 to 1.98 Å", "Bader_charge_e": -1.3, "shift_from_the_mean_eV": 0.07}, {"share": 0.25, "neighbours": "2 Ga at 1.89 to 1.90 Å and 2 Zn at 1.99 to 2.34 Å", "Bader_charge_e": -1.3, "shift_from_the_mean_eV": 0.27}, {"share": 0.25, "neighbours": "1 Zn at 1.98 Å and 3 In at 2.15 to 2.17 Å", "Bader_charge_e": -1.28, "shift_from_the_mean_eV": -0.24}, {"share": 0.25, "neighbours": "1 Ga at 1.94 Å and 3 In at 2.21 to 2.23 Å", "Bader_charge_e": -1.3, "shift_from_the_mean_eV": -0.1}]}], "structure_in_r²SCAN": {"shape": "One Al lies on a 5-fold site of Ga, with 5 O at 1.80 to 2.08 Å. One Mg lies on a 5-fold site of Zn, with 5 O at 1.97 to 2.20 Å. Those two atoms are 3.30 Å apart.", "largest_force_eV_per_Å": 0.02, "triplet_above_the_closed_shell_at_this_structure_and_k_point_eV": 2.64, "nearest_and_most_shifted_atoms": {"columns": "atom, x, y and z (Å from the defect's middle), Bader charge (e), and initial-state shift (eV; Al 2p, Ga 2p, Mg 2p, O 1s and Zn 2p) from its own site in the perfect crystal, or for one of the defect's own atoms from its reference", "rows": ["Al1 -0.829 -1.424 -0.018 +2.50 -0.03", "Mg2 0.829 1.424 0.018 +1.67 +0.02", "O3 0.710 -0.525 -0.251 -1.52 -0.55", "O4 -0.795 -3.241 -0.182 -1.43 -0.23", "O5 -2.383 -0.478 -0.184 -1.44 -0.24", "O6 -0.842 -1.428 1.866 -1.41 -0.24", "O7 -0.878 2.358 -0.298 -1.37 -0.26", "O8 2.534 2.428 -0.178 -1.37 -0.23", "O9 0.855 1.463 2.010 -1.35 -0.24", "O10 -0.818 -1.415 -2.095 -1.36 +0.01", "O11 0.763 1.391 -2.177 -1.34 +0.10", "Ga12 0.777 -0.492 -2.445 +1.92 +0.09", "Ga13 -0.862 2.370 -2.439 +1.92 +0.07", "Zn14 -0.879 -3.334 -2.553 +1.33 +0.05", "Zn15 -2.511 -0.503 -2.548 +1.33 +0.05", "Zn16 2.470 2.393 -2.523 +1.33 +0.06"]}, "references": {"Al_Ga(0)": "One Al lies on a 5-fold site of Ga, with 5 O at 1.80 to 2.08 Å.", "Mg_Zn(0)": "One Mg lies on a 5-fold site of Zn, with 5 O at 1.97 to 2.21 Å."}, "primitive_cell_Å": ["6.6346 0.0248 0.0275", "-1.6479 2.8543 0.0000", "1.6985 0.9806 8.6074"], "supercell_matrix": [[-2, -3, 1], [0, 3, -1], [-1, -3, -1]], "nearest_image_Å": 13.2}, "run_times": ["r²SCAN relaxation in VASP, with core levels and a triplet's single point, 3 runs (168 atoms): 2,142 to 3,347 s each on 16 vCPUs (AMD EPYC).", "r²SCAN relaxation of the perfect cell in VASP, with core levels (168 atoms): 1,183 s on 16 vCPUs (AMD EPYC).", "r²SCAN single point in VASP, and its Bader charges in critic2, 4 runs (168 atoms): 760 to 2,577 s each on 16 vCPUs (AMD EPYC, Intel Xeon).", "r²SCAN single points without a core hole and with each, in VASP, from a semilocal warm-up, 4 runs (168 atoms): 2,372 to 4,835 s each on 16 vCPUs (AMD EPYC).", "HSE06 single point without a core hole, in VASP, from a semilocal warm-up, 4 runs (168 atoms): 2,584 to 4,366 s each on 16 vCPUs (AMD EPYC, Intel Xeon).", "HSE06 single point with a core hole, in VASP, from a semilocal warm-up, 9 runs (168 atoms): 2,634 to 3,359 s each on 16 vCPUs (AMD EPYC, Intel Xeon).", "PBEsol single points without a core hole and with each, in VASP, from a semilocal warm-up, 4 runs (168 atoms): 452 to 3,202 s each on 16 vCPUs (AMD EPYC).", "PBEsol single point without a core hole, in VASP, from a semilocal warm-up (168 atoms): 293 s on 16 vCPUs (AMD EPYC)."]}